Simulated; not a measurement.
{"step": "SiBr2CH3* → CH3* + SiBr2*", "face": "Mo₃Si(110)", "about": "Part of a network of reactions for the thermal atomic layer deposition of Mo3Si on itself. The slab was cut from the crystal at rev-vdW-DF2's lattice (a = 4.891 Å), and is 6.7 Å thick, with its lowest 44% of atoms held and Si outermost. In rev-vdW-DF2 it had the lowest surface energy of 15 endings of 5 low-index faces that aren't polar, each in its smallest cell, at chemical potentials midway between those of the film's equilibria with its two neighbouring solids. In rev-vdW-DF2's tests of this slab with Cl, CO and an adatom, a finer k-mesh than the energies' moved an energy of adsorption by up to 0.008 eV (0.5%), a wider cell (where the site was the same) by 0.005 eV (0.3%), and more held layers by 0.05 eV (3.1%), where the percentages are of those energies' mean size.", "method": "Plane-wave PAW DFT in our DFT code. rev-vdW-DF2 made the structures and vibrations, from starts that learned potentials proposed, and r²SCAN+rVV10, optB88-vdW and RPBE are single points on those structures. optB88-vdW is close kin to rev-vdW-DF2, so their agreement shows little, and RPBE has no dispersion, so it binds large fragments too weakly. A star marks what is adsorbed. Each fragment is alone in its cell on a clean face, where a film that grows is crowded and rough. Energies are electronic, with no zero-point energy unless they say so. The slab is Mo48Si24, with its lowest 32 atoms held, in a cell of 1.35 nm² by 25 Å, with a dipole correction. Its k-mesh is 2×2 shifted for structures and 3×3 shifted for energies, which are extrapolated from a Gaussian smearing of 0.2 eV. Each energy had a search for lower electronic states. rev-vdW-DF2's also tested for a magnet, and the other methods have spin only where it found one. Wavenumbers are with the slab held still, so by the reduced mass the stretch of a bond to one of its atoms is too low, by up to about half where that atom is much the lighter. Reactants and products are each at their lowest found, and apart, from runs that aren't among those timed here. Atoms count as bonded within 1.22 times the sum of their covalent radii plus 0.1 Å, and hollows of different stacking aren't told apart.", "search": "The learned potential PET-MAD began 18 scans and 40 guesses with the bonds half made, and refined the lowest, which it also tried at 24 other places. Another learned potential climbed from 32 copies of the lowest tops. DFT tried 2 of the lowest paths, and a lower one may exist. Moves between sites and conformers are taken to be faster than the step. One calculator jumped between all these structures, which is the likely cause of any warning on its trajectory's energy.", "known_errors": ["Against 15 barriers of small molecules on Ru, Rh, Ir and NiAl, derived from measurements (three are those of functionals that match molecular beams, one of them RPBE), the mean absolute error was 0.41 eV (46% of the mean size) in rev-vdW-DF2, 0.50 (55%) in r²SCAN+rVV10, 0.35 (39%) in optB88-vdW and 0.16 (18%) in RPBE. On average rev-vdW-DF2 put the 7 from the gas 0.56 eV (77%) too low, the 5 splittings on the surface 0.29 eV (31%) too low and the 3 recombinations 0.28 eV (22%) too high. In rev-vdW-DF2, 29 differences between them of over 0.2 eV (0.87 on average) were 58% off, and 86% had the right sign. So rev-vdW-DF2 missed our pass mark (0.2 eV and 25%, with differences under 50% off and 85% right in sign). RPBE met it. Trends between faces are barely tested. No measured case had a halogen, a precursor or a large ligand, or was on Mo or a silicide.", "A random 162 steps were searched again on PET-MAD alone, about three times as hard and from another seed. In rev-vdW-DF2 its top was over 0.1 eV lower (about 14% of a typical barrier) in 24, and that much higher in 11. Only 10 of the lower ones were converged saddles that lead to the products, and those were at most 0.5 eV lower.", "As a test of the program alone, VASP made r²SCAN+rVV10 single points on the same structures for 1099 steps of smaller fragments without spin. Its barriers differed from our DFT code's by a mean 0.004 eV (0.6% of their mean size), and by at most 0.03."], "outcome": "The top is a saddle that was converged on DFT's forces, with a negative curvature along its mode. DFT relaxations from its two sides gave the structures before and after it. Those could stop at 0.05 eV/Å, so either may be a shelf and no true minimum.", "top_above_the_reactants_eV": {"rev-vdW-DF2": 1.26, "r²SCAN+rVV10": 1.28, "optB88-vdW": 1.32, "RPBE": 1.2, "range": "0.12 eV, 9% of their mean size (0.06 eV without RPBE)"}, "reaction_energy_eV": {"rev-vdW-DF2": 0.39, "r²SCAN+rVV10": 0.37, "optB88-vdW": 0.41, "RPBE": 0.23, "range": "0.18 eV, 51% of their mean size (0.04 eV without RPBE)", "signs": "agree"}, "rates": {"about": "By transition-state theory, at kT/h over the highest in free energy of the top and the two sides, with no tunnelling, diffusion or count of equivalent paths. Where two fragments meet, a constant is per site, and is to be multiplied by both coverages. The adsorbate's atoms vibrate harmonically on a rigid slab, with imaginary modes and those under 50 cm⁻¹ raised to that, which understates the entropy of what is loosely bound.", "°C": [200, 300, 400], "forward": {"rev-vdW-DF2_zero_point_change_to_the_top_eV": -0.03, "rev-vdW-DF2_prefactor_over_the_top_at_300_°C_per_s": "2.6e+12", "log10_rate_constant_per_s": {"rev-vdW-DF2": [-0.6, 1.7, 3.3], "r²SCAN+rVV10": [-0.9, 1.4, 3.1], "optB88-vdW": [-1.3, 1.1, 2.8], "RPBE": [0.0, 2.2, 3.7], "range": [1.3, 1.1, 0.9], "range_without_RPBE": [0.7, 0.6, 0.5]}}, "backward": {"rev-vdW-DF2_zero_point_change_to_the_top_eV": -0.02, "rev-vdW-DF2_prefactor_over_the_top_at_300_°C_per_s": "8.6e+11", "log10_rate_constant_per_s": {"rev-vdW-DF2": [2.9, 4.5, 5.6], "r²SCAN+rVV10": [2.4, 4.1, 5.3], "optB88-vdW": [2.5, 4.1, 5.3], "RPBE": [1.8, 3.6, 4.8], "range": [1.1, 0.9, 0.8], "range_without_RPBE": [0.5, 0.4, 0.3]}}}, "in_rev-vdW-DF2": {"apart": {"SiBr2CH3*": "Si to 1 Mo; Br to 1 Mo (×2)", "SiBr2*": "Br to 1 Mo; Si to 1 Mo and 1 Si", "CH3*": "C to 1 Si"}, "along_the_path": {"before": {"eV_against_the_top_on_the_structures_mesh": -1.23, "parting_C1–Si5_Å": 1.88, "bonded": "Si to 1 Mo; Br to 1 Mo (×2)"}, "top": {"eV_against_the_top_on_the_structures_mesh": 0.0, "parting_C1–Si5_Å": 2.31, "bonded": "C to 1 Si; Si to 1 Mo and 1 Si; Br to 1 Mo"}, "after": {"eV_against_the_top_on_the_structures_mesh": -0.79, "parting_C1–Si5_Å": 3.64, "bonded": "C to 1 Si; Si to 1 Mo and 1 Si; Br to 1 Mo"}}, "at_the_top": {"bonds_to_the_slab_Å": {"C1–Si(s)": [2.14], "Si5–Mo(s)": [2.44], "Si5–Si(s)": [2.54], "Br6–Mo(s)": [2.86]}, "own_bonds_Å": {"C1–H2": 1.1, "C1–H3": 1.1, "C1–H4": 1.1, "C1–Si5": 2.31, "Si5–Br6": 2.37, "Si5–Br7": 2.28}, "bader_charge_e": -0.55, "bader_charges_e": {"C1": -0.68, "H2": 0.05, "H3": 0.04, "H4": 0.06, "Si5": 1.18, "Br6": -0.58, "Br7": -0.62}, "work_function_eV": {"clean": 4.7, "with_it": 4.72}, "d_band_centre_of_the_bonded_atoms_when_clean_eV": -0.28, "largest_move_of_a_slab_atom_Å": 0.15, "wavenumbers_cm-1": "254i 30 46 65 85 105 123 141 182 226 318 347 424 601 713 1187 1358 1389 2913 2970 3032", "structure_Å": "C1 0.00 0.00 2.17; H2 -0.22 -0.59 3.08; H3 -0.06 1.08 2.38; H4 1.06 -0.24 1.96; Si5 -2.26 -0.28 1.79; Br6 -2.19 -2.58 2.33; Br7 -2.86 0.66 3.78; Si(s) -0.37 -0.44 0.10; Mo(s) -2.80 0.33 -0.51; Mo(s) -1.94 -2.64 -0.51"}}, "run_times": ["a search for a fragment's poses with the learned potential PET-MAD (79 atoms): 417 s on 16 vCPUs (AMD EPYC).", "a search for a step's saddles with the learned potential PET-MAD (79 atoms): 1,022 s on 16 vCPUs (AMD EPYC).", "rev-vdW-DF2 search for a saddle and its ends in our DFT code, with the learned potential PET-MAD choosing the steps (79 atoms): 930 s on 16 vCPUs (AMD EPYC).", "rev-vdW-DF2 relaxation of a slab in our DFT code (72 atoms): 31 s on 16 vCPUs (AMD EPYC).", "rev-vdW-DF2 single point on a slab in our DFT code, with a search for lower electronic states, 3 runs (72 to 79 atoms): 15 to 400 s each on 16 vCPUs (AMD EPYC).", "r²SCAN+rVV10 single point on a slab in our DFT code, with a search for lower electronic states, 2 runs (72 to 79 atoms): 108 to 207 s each on 16 vCPUs (AMD EPYC).", "optB88-vdW single point on a slab in our DFT code, with a search for lower electronic states, 2 runs (72 to 79 atoms): 43 to 84 s each on 16 vCPUs (AMD EPYC).", "RPBE single point on a slab in our DFT code, with a search for lower electronic states, 2 runs (72 to 79 atoms): 35 to 67 s each on 16 vCPUs (AMD EPYC).", "searches for saddles and their ends with a learned potential, and not DFT (79 atoms): 17 s on one shared H100.", "rev-vdW-DF2 force constants of an adsorbate by finite differences in our DFT code, 2 runs (79 atoms): 356 to 568 s each on 16 vCPUs (AMD EPYC)."]}